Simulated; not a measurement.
{"formula": "NiCu3", "space_group": "Pm-3m", "property": "dilute substitutional solute", "of": {"solute": "Si"}, "method": {"name": "r²SCAN supercell, relaxed in a fixed cell and corrected for its strain", "program": "dft", "known_error": "In pure non-magnetic metals, plain r²SCAN missed 22 measured heats of solution by 0.13 eV on average and up to 0.5, 32 changes of volume by 0.6 Å³ and up to 3.8, with transition metals' the worst, and 18 bindings with a vacancy by 0.07 eV and up to 0.2, and all three heats at saturation were 0.3 to 0.7 eV too high; no compound was checked."}, "notes": ["One atom of Si took the place of one of Cu or Ni in a supercell of 64 atoms that repeats every 10.0 Å, and the atoms were relaxed in the fixed cell. Each of two unlike sites was calculated.", "No site between the atoms was calculated. Each relaxation kept its starting symmetry, so a lower form with less would have been missed. Zero-point motion and the entropy of vibrations are left out."], "structure": {"cell": {"a": 3.544}, "sites": [["Ni", "1a", 0, 0, 0], ["Cu", "3c", 0, 0.5, 0.5]], "relaxed_in": "r²SCAN", "starting_structure": "an ordered model of a disordered alloy, made by putting other elements into a structure from the Materials Project or the Crystallography Open Database and relaxing it with the learned potential PET-OMat"}, "values": {"replaces": "Cu", "heat_of_solution_from_its_element_eV": -1.52, "chemical_potential_of_the_replaced_atom_for_that_heat_from_its_element_eV": 0.0, "heat_of_solution_at_saturation_eV": 0.23, "change_of_volume_Å3_per_solute_atom": 0.1}, "ground_state": {"method": "r²SCAN", "program": "dft", "energy_above_hull_meV_per_atom": 32, "magnetic_order": "none"}, "notes_on_the_results": {"notes": ["Its heat of solution on Cu is −1.52 eV, counted from Si (space group Fd-3m), so dissolving it gives off heat. That is for the growth of the host that favours the solute most, with a chemical potential, counted from the element at 0 K, of 0.00 eV for Cu, in equilibrium with elemental Ni. It would be −0.81 eV on Ni, in the growth that favours each. At saturation the heat on Cu is 0.23 eV, with chemical potentials, counted from the elements at 0 K, of −1.75 eV for Si and 0.00 eV for Cu, in equilibrium with elemental Cu and solid Ni₃Si from the Materials Project. The higher that is, the less dissolves. The host lies 32 meV per atom above its competing phases, which set the chemical potentials. Its own atoms' are on average that much higher, and one element's may be several times that, which would shift the heats.", "Relaxing moves the nearest atoms: 4 Ni by 0.12 Å inwards on average; 8 Cu by 0.03 Å outwards on average. By the cell's stress and the host's bulk modulus, each atom of Si would hardly change the crystal's volume, by 0.1 Å³. No moment was put on the solute.", "The remaining notes are on the crystal's structure and ground state.", "Another structure of this formula, one built by analogy with a form of PdCu₃, in space group P4/mmm, lies 6 meV per atom below the crystal."]}, "run_times": {"this_property": ["Choice of a supercell: 2 s on 16 vCPUs (AMD EPYC).", "r²SCAN single point, 3 runs (4 atoms, 3,456 k-points): 5 to 6 s each on 4 vCPUs (AMD EPYC), summing to 17 s.", "r²SCAN single point, 4 runs (64 atoms): from 40 s (3×3×3 k-mesh, spin-polarised) to 97 s (6×6×6 k-mesh) on 16 vCPUs (AMD EPYC), summing to 4.1 min.", "r²SCAN relaxation in a fixed cell, 4 runs (64 atoms, 3×3×3 k-mesh): from 19 s (3 steps) to 38 s (4 steps) on 16 vCPUs (AMD EPYC), summing to 2.0 min.", "Together these used 99 vCPU-minutes.", "Its runs, timed or not, include those on the perfect crystal, but not any shared ones behind its elements' energies and its competing phases."]}}